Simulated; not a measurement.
{"formula": "SrNb6O16", "space_group": "Amm2", "property": "surface energy and band edges", "of": {"face": "(0 1 3)", "terminations": ["Nb, with O at 0.12 Å and 2 O at 0.36 Å beneath it as cut", "O, with Nb at 0.16 Å and O at 0.40 Å beneath it as cut"]}, "method": {"name": "r²SCAN on a slab", "program": "dft"}, "notes": ["The cut breaks 10.5 Nb–O (1.85 to 2.14 Å) and 4.5 Sr–O (2.60 to 2.66 Å) bonds per nm², for the two new faces together.", "The slab's two sides differ, so its energy and stress are their means, and any pair of numbers is in the order of the terminations.", "The slab is bare and stoichiometric. A learned potential (PET-OMat) chose its cut.", "The remaining notes are on the crystal's structure and ground state.", "The gap in r²SCAN is typically 20 to 30% too narrow, by our tests."], "caution": "Some of these results are doubtful; see the notes after them.", "structure": {"cell": {"a": 3.862, "b": 10.361, "c": 14.839}, "sites": [["Sr", "2a", 0, 0, -0.0005], ["Nb", "2b", 0.5, 0, 0.1914], ["Nb", "2b", 0.5, 0, 0.4051], ["Nb", "4e", 0.5, 0.1817, 0.8368], ["Nb", "4e", 0.5, 0.1868, 0.5837], ["O", "2a", 0, 0, 0.1747], ["O", "2a", 0, 0, 0.396], ["O", "2b", 0.5, 0, 0.5417], ["O", "2b", 0.5, 0, 0.8864], ["O", "4d", 0, 0.1716, 0.86], ["O", "4d", 0, 0.186, 0.5861], ["O", "4e", 0.5, 0.1242, 0.2879], ["O", "4e", 0.5, 0.1277, 0.0844], ["O", "4e", 0.5, 0.1483, 0.7145], ["O", "4e", 0.5, 0.1926, 0.4451]], "relaxed_in": "r²SCAN", "starting_structure": "a calculated one from the Materials Project", "slab": {"atoms": 115, "thickness_A": 22.3, "surface_cell": {"a": 3.86, "b": 17.22, "gamma": 90.0}}}, "values": {"mean_surface_energy_J_per_m2": null, "ionisation_energy_eV": null, "electron_affinity_eV": null}, "ground_state": {"method": "r²SCAN", "program": "dft", "energy_above_hull_meV_per_atom": 19, "magnetic_order": "none"}, "notes_on_the_results": {"notes": ["As cut, the slab has an electric field inside, from a polar cut or from charge that passes between its sides, and it wasn't relaxed. Another termination of this face needn't have one. Such a field tilts a slab's levels, and makes its energy depend on its thickness. So its figures are unreliable, and none is given as a value."], "on_the_method": {"known_error": "None applies, since it gives no value."}}, "run_times": {"this_property": ["The learned potential PET-OMat, first guess at the structure, which DFT may not use (23 atoms): 14 s on 4 vCPUs (AMD EPYC).", "The learned potential PET-OMat, screening and relaxations of candidate slabs, 5 runs (at most 128 atoms): from 1.8 min (1 face) to 8.6 min (12 faces) on 16 vCPUs, summing to 21 min.", "r²SCAN single point, 24 runs: from 47 s (46 atoms, 12 k-points, cell with vacuum) to 2.2 h (138 atoms, 42 k-points, cell with vacuum) on 16 vCPUs, summing to 6.1 h.", "r²SCAN single point, 7 runs: from 11 s (23 atoms, 54 k-points) to 50 s (46 atoms, 4 k-points, cell with vacuum) on 4 vCPUs (AMD EPYC), summing to 2.8 min.", "r²SCAN relaxation in a fixed cell, 4 runs (cell with vacuum): from 2.9 min (46 atoms, 10 k-points, 6 steps) to 40 min (115 atoms, 5 k-points, 29 steps) on 16 vCPUs (AMD EPYC), summing to 57 min.", "r²SCAN single point with band energies, 2 runs (12 k-points, bands at 21 k-points, cell with vacuum): 3.8 min (69 atoms) and 15 min (115 atoms) on 16 vCPUs (AMD EPYC).", "r²SCAN single point with band energies, 2 runs (23 atoms, bands at 1 k-point): 20 s (32 k-points) and 27 s (54 k-points) on 4 vCPUs (AMD EPYC).", "HSE06 single point with band energies (23 atoms, 54 k-points, bands at 4 k-points): 98 s on 16 vCPUs (AMD EPYC).", "HSE06 single point (46 atoms, 4 k-points, cell with vacuum): 7.5 min on 16 vCPUs (AMD EPYC).", "Together these used 126 vCPU-hours.", "These runs were for 8 cuts of its faces together."]}}